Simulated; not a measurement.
{"formula": "BiInSn2Se5", "space_group": "Cmc2_1", "property": "band gap", "method": {"name": "HSE06, without phonons or spin–orbit coupling, but for the values that name the coupling", "program": "dft", "known_error": "In our tests on 56 compounds of Tl, Pb or Bi, HSE06 without spin–orbit coupling missed the measured gap by 0.5 eV on average, and was usually too wide."}, "notes": ["HSE06's band edges were sought on its k-mesh, at points where the ground state's bands lie at or near their edges, and where its own levels pointed to a narrower gap. So a place that symmetry doesn't fix is usually taken from those bands, and is only rough.", "The change that spin–orbit coupling makes to the gap is from HSE06 made self-consistent with it.", "HSE06's band edges weren't searched for again with the coupling, so its gap with that may really be narrower.", "In our tests on 16 gaps under 4 eV, HSE06 with the coupling was 0.2 eV narrower than measured on average, and it can be 1 eV narrower in an ionic crystal.", "Coordinates of k are in the reciprocal axes of the conventional cell."], "caution": "The crystal's structure or ground state is in some doubt; see the notes after the results.", "structure": {"cell": {"a": 4.088, "b": 18.462, "c": 13.318}, "sites": [["Bi", "4a", 0, 0.2007, 0], ["In", "4a", 0, 0.4545, 0.4041], ["Sn", "4a", 0, 0.1284, 0.2946], ["Sn", "4a", 0, 0.1374, 0.6451], ["Se", "4a", 0, 0.0351, 0.0236], ["Se", "4a", 0, 0.2902, 0.6595], ["Se", "4a", 0, 0.3172, 0.3458], ["Se", "4a", 0, 0.3547, 0.9999], ["Se", "4a", 0, 0.4714, 0.7431]], "relaxed_in": "r²SCAN+rVV10", "starting_structure": "a calculated one from the Alexandria database"}, "values": {"band_gap_eV": 1.43, "gap_type": "indirect", "valence_top_at": "near k = (0, 0.5, 0.33)", "conduction_bottom_at": "Γ", "least_direct_gap_eV": 1.52, "least_direct_gap_at": "near k = (0, 0.27, 0.31)", "band_gap_with_spin_orbit_eV": 1.05, "least_direct_gap_with_spin_orbit_eV": 1.15}, "ground_state": {"method": "r²SCAN+rVV10", "program": "dft", "energy_above_hull_meV_per_atom": 29, "band_gap_eV": 1.19, "band_gap_with_spin_orbit_eV": 0.85, "magnetic_order": "none"}, "notes_on_the_results": {"notes": ["At their nearest, the two edges' k-points lie 0.23 Å⁻¹ apart.", "The remaining notes are on the crystal's structure and ground state.", "The ground state's band edges weren't searched for again with spin–orbit coupling, so its gap with that may be too wide."]}, "run_times": {"this_property": ["HSE06 single point with band energies (18 atoms, 40 k-points, bands at 9 k-points): 45 s on 32 vCPUs (AMD EPYC).", "HSE06 single point with band energies (18 atoms, 10 k-points, bands at 3 k-points): 37 s on 16 vCPUs (AMD EPYC).", "HSE06+SOC single point with band energies (18 atoms, 10 k-points, bands at 3 k-points): 2.5 min on 32 vCPUs (AMD EPYC).", "Together these used 1.9 vCPU-hours."]}}